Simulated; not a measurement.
{"formula": "Ba4OCl6", "space_group": "P6_3mc", "property": "Pockels effect", "method": {"name": "r²SCAN perturbation theory for χ⁽²⁾, the Raman tensors and the Born charges, and r²SCAN+rVV10 finite displacements for the vibrations at Γ, in a clamped cell at 0 K and at low optical frequency", "program": "The DFT code, with our own scripts for combining those by Veithen, Gonze and Ghosez's formula", "known_error": "In our tests on ten bulk crystals with gaps over 1.5 eV in r²SCAN, a main entry was typically 16% from the measured one and 0.6 to 1.3 times it, but three or four times off against films of AlN and GaN, and other entries were rougher."}, "notes": ["r is in Voigt's notation, with x along a and z along c. Symmetry gives the entries that aren't listed, and all change sign in the inverted crystal.", "Each largest value is over all polarisations of the light and directions of the field. The field's sense, which isn't given, is the one that makes r positive, and its parts' signs follow that.", "A field E changes the refractive index n by −n³rE/2.", "The remaining notes are on the crystal's structure and ground state.", "The gap of a halide in r²SCAN+rVV10 is typically 25 to 35% too narrow, by our tests."], "values": {"largest_r_pm_per_V": 0.52, "largest_n3r_pm_per_V": 2.69, "largest_n3r_over_the_permittivity_along_the_field_pm_per_V": 0.34, "of_the_largest_r": {"light_polarised": "at θ = 59° from z, at any φ", "field": "at θ = 25° from z and at the light's φ", "electrons_part_pm_per_V": 0.01, "ions_part_pm_per_V": 0.51, "clamped_permittivity_along_the_field": 8.01, "vibrations_that_give_most": [{"frequency_cm-1": 137, "part_pm_per_V": 0.7, "kinetic_energy": "81% on Cl and 19% on Ba"}, {"frequency_cm-1": 136, "part_pm_per_V": -0.29, "kinetic_energy": "94% on Cl"}]}, "r_pm_per_V": {"r13": -0.5, "r33": -0.38, "r51": -0.25}, "electrons_parts_pm_per_V": {"r13": 0.05, "r33": -0.24, "r51": 0.05}, "ions_parts_pm_per_V": {"r13": -0.55, "r33": -0.14, "r51": -0.29}, "refractive_indices_for_light_polarised": {"across c": 1.731, "along c": 1.735}}, "structure": {"cell": {"a": 9.968, "c": 7.487}, "sites": [["Ba", "2b", "1/3", "2/3", 0], ["Ba", "6c", 0.1955, 0.8045, 0.4349], ["O", "2b", "1/3", "2/3", 0.3333], ["Cl", "6c", 0.1448, 0.8552, 0.0325], ["Cl", "6c", 0.4716, 0.5284, 0.7199]], "relaxed_in": "r²SCAN+rVV10", "starting_structure": "a measured one from the Crystallography Open Database"}, "ground_state": {"method": "r²SCAN+rVV10", "program": "dft", "energy_above_hull_meV_per_atom": 0, "magnetic_order": "none"}, "notes_on_the_results": {"notes": ["The electrons' response keeps r²SCAN's own gap, which is about 5.2 eV on its k-mesh, though a mesh can miss the band edges. The cell is clamped, as above its acoustic resonances, so the part that a piezoelectric strain adds is left out.", "The product n³r is largest for about the same light and field as r.", "The ratio of n³r to the clamped permittivity along the field is largest for about the same light and field as r."]}, "run_times": {"this_property": ["r²SCAN DFPT Raman tensors and χ⁽²⁾ with their ground state (22 atoms, 12 k-points, further k-points of its own for the field's response): 2.5 min on 16 vCPUs (Intel Xeon).", "r²SCAN+rVV10 finite-difference Γ-point phonons with their ground state (22 atoms, 3×3×3 k-mesh): 2.2 min on 16 vCPUs (AMD EPYC).", "r²SCAN DFPT permittivity and Born charges with their ground state (22 atoms, 3×3×3 k-mesh, further k-points of its own for the field's response): 21 s on 16 vCPUs (AMD EPYC).", "Together these used 81 vCPU-minutes."]}}